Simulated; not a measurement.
{"material": "amorphous Co₆₁B₃₄W₅", "nominal_atomic_percent": {"B": 34.0, "Co": 61.0, "W": 5.0}, "how_its_cells_were_made": "The learned potential PET-OMat-S 1.0 cooled 4 melts of about 100 atoms (starting temperature 2500 to 2600 K) at 69 to 70 K/ps, with its pressure corrected to DFT's, to 45% of their starting temperature, and then to 300 K in a few ps. VASP, in r²SCAN at one k-point, with collinear spin from a ferromagnetic start, then relaxed each glass's atoms and volume at 0 K. So fast a quench leaves more disorder than a real glass has, and the composition may really crystallise or unmix.", "cell": "Number 3 of 4. One cell's values scatter about the glass's.", "atoms_in_the_cell": {"B": 34, "Co": 60, "W": 5}, "structure": {"method": "A learned potential's quench, relaxed in r²SCAN by VASP.", "cubic_cell_side_angstrom": 9.667, "positions_angstrom": {"B": [[3.83, 2.86, 7.38], [8.11, 1.97, 5.6], [4.64, 6.05, 7.91], [2.4, 5.1, 2.7], [6.59, 1.15, 6.16], [1.26, 7.93, 0.91], [1.21, 1.89, 1.45], [3.66, 3.8, 0.57], [8.8, 0.35, 9.06], [1.48, 8.65, 2.56], [4.37, 1.52, 3.19], [2.39, 2.47, 4.42], [0.85, 2.16, 7.39], [2.43, 5.34, 5.94], [0.78, 4.22, 5.25], [7.88, 0.2, 2.4], [6.66, 7.1, 7.11], [5.32, 8.34, 3.53], [7.56, 3.44, 8.12], [4.79, 3.36, 3.39], [7.9, 7.93, 6.28], [5.71, 6.57, 3.3], [2.57, 1.7, 7.63], [8.34, 5.29, 1.37], [2.82, 5.39, 0.87], [8.39, 7.51, 4.58], [1.03, 3.91, 8.19], [1.53, 9.1, 6.62], [7.52, 5.99, 9.54], [9.08, 4.7, 2.91], [3.35, 8.73, 5.95], [5.5, 6.13, 6.25], [0.54, 0.09, 5.2], [5.64, 1.5, 0.17]], "Co": [[5.6, 0.32, 2.05], [8.11, 5.79, 5.94], [4.74, 7.88, 7.05], [6.54, 6.18, 1.53], [7.45, 1.73, 1.21], [0.65, 5.51, 6.9], [5.34, 3.27, 8.55], [1.31, 1.12, 9.05], [7.04, 3.94, 2.61], [1.91, 8.36, 4.57], [4.92, 5.28, 0.12], [7.32, 9.07, 0.41], [2.33, 7.17, 6.92], [7.17, 8.15, 2.84], [0.09, 7.89, 6.06], [5.23, 2.85, 1.48], [1.15, 6.28, 9.14], [6.58, 3.16, 6.38], [1.55, 0.95, 3.32], [8.44, 3.79, 4.57], [6.06, 7.3, 9.07], [2.6, 7.05, 2.24], [7.04, 3.95, 0.31], [4.47, 2.46, 5.2], [0.73, 5.5, 1.66], [4.87, 7.78, 1.6], [2.65, 0.9, 5.66], [1.63, 3.6, 0.4], [6.6, 5.2, 7.84], [8.47, 7.12, 8.1], [9.26, 0.6, 7.1], [9.16, 2.42, 9.04], [5.03, 9.41, 9.25], [9.07, 3.48, 6.84], [3.0, 2.74, 2.32], [9.05, 4.82, 9.0], [0.47, 2.08, 5.25], [0.72, 8.55, 8.68], [7.8, 5.99, 3.53], [9.18, 3.31, 1.46], [7.89, 9.61, 5.12], [5.13, 0.0, 5.13], [2.99, 9.42, 7.93], [3.61, 9.24, 3.33], [2.93, 4.86, 8.35], [3.11, 4.33, 4.35], [4.83, 1.12, 7.29], [8.9, 7.29, 0.87], [2.16, 3.35, 6.48], [7.05, 1.5, 8.43], [3.56, 1.96, 9.42], [8.97, 1.7, 3.21], [4.38, 4.56, 6.5], [6.82, 9.14, 7.43], [1.0, 3.55, 3.31], [4.44, 5.16, 2.46], [6.35, 7.46, 5.06], [5.85, 4.78, 4.58], [9.42, 8.83, 3.49], [0.06, 0.12, 1.25]], "W": [[3.85, 6.79, 4.68], [3.35, 7.37, 9.32], [0.79, 6.14, 4.21], [2.84, 9.66, 1.06], [6.55, 1.91, 3.87]]}}, "density": {"method": "The volume that VASP's r²SCAN gave after the learned potential's quench.", "known_error": "Against 31 measured amorphous metals it was 3% high on average, and its root-mean-square error in a change was 9%.", "g_per_cm3": 8.86}}